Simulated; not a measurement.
{"formula": "Cs2URe3O12", "space_group": "R-3m", "property": "relaxed structure and formation energy", "method": {"name": "r²SCAN+U (U = 1 eV on uranium)", "program": "dft", "known_error": "On oxides and halides of Ce and uranium in our tests, it missed measured formation enthalpies by 0.04 eV per atom on average."}, "notes": ["A learned potential took the relaxation's first steps, and DFT finished it. No distortion of lower symmetry was looked for, except any that an order of spins or orbitals brings, so the crystal may be unstable against one.", "The values with spin–orbit coupling rest on a further run, with no atom moved and the spins started along c. All the others leave it out.", "The hull is built from a list of measured and predicted phases of these elements, in the same method. Most of those were relaxed by a learned potential and then loosely by DFT, which in a few left the potential's cell as it was.", "The energies of the metals with a U, and of O₂, F₂ and Cl₂, each have a shift that is fitted to measured formation enthalpies.", "The states at the Fermi level are averaged over about 0.1 eV.", "A label such as O1 counts that element's sites, in the structure's order.", "Our list of phases has no other structure of this formula, so none was compared.", "Uranium has no stable isotope, so this crystal is radioactive.", "The formation energy isn't corrected for spin–orbit coupling.", "The magnetic orders were compared without spin–orbit coupling, which is strong on Re, and can change which is lowest.", "r²SCAN+U can choose the wrong magnetic order, or give one to a crystal that really has none."], "caution": "Some of these results are doubtful; see the notes after them.", "values": {"formation_energy_eV_per_atom": -2.247, "energy_above_hull_meV_per_atom": 96, "band_gap_eV": 0.0, "states_at_fermi_level_per_eV_per_atom": 0.33, "unenhanced_sommerfeld_coefficient_mJ_per_K2_per_mol_of_atoms": 0.78, "density_g_per_cm3": 7.31, "volume_Å3_per_atom": 15.84, "magnetic_order": "ferromagnetic", "kind_of_order_is_decided_in_this_method": true, "net_moment_μB_per_formula_unit": 2.68, "band_gap_with_spin_orbit_eV": 0.0, "states_at_fermi_level_with_spin_orbit_per_eV_per_atom": 0.36, "dimensions_of_bonding": 3, "is_polar": false, "nearest_neighbours_Å": {"Re–O": 1.9, "U–O": 2.1, "Cs–O": 3.24}, "neighbours": {"Cs": "15 O at 3.24 to 3.66 Å [3 more O at 4.10 Å]", "U": "6 O at 2.10 Å [UO₆ octahedron]", "Re": "6 O (4 at 1.90 and 2 at 1.95 Å) [ReO₆ octahedron]", "O1": "2 Re at 1.90 Å (147° apart) and 2 Cs at 3.32 and 3.61 Å", "O2": "1 Re at 1.95 Å, 1 U at 2.10 Å and 3 Cs (1 at 3.24 and 2 at 3.66 Å)"}, "shortest_distances_of_other_pairs_Å": {"Re–Re": 3.63, "U–Re": 3.76}, "lowest_mixture_of_other_formulas": [{"formula": "CsReO4", "space_group": "Pnma", "share_of_atoms": 0.667, "formation_energy_eV_per_atom": -2.154, "structure_is_from": "the Materials Project"}, {"formula": "ReO2", "space_group": "Pbcn", "share_of_atoms": 0.167, "formation_energy_eV_per_atom": -1.743, "structure_is_from": "the Materials Project"}, {"formula": "UO2", "space_group": "Cmce", "share_of_atoms": 0.167, "formation_energy_eV_per_atom": -3.696, "structure_is_from": "our own calculations"}], "energy_above_that_mixture_meV_per_atom": 96}, "structure": {"cell": {"a": 7.26, "c": 18.742}, "sites": [["Cs", "6c", 0, 0, 0.3811], ["U", "3a", 0, 0, 0], ["Re", "9d", 0.5, 0, 0.5], ["O", "18h", 0.1229, 0.8771, 0.1785], ["O", "18h", 0.1368, 0.8632, 0.9355]], "relaxed_in": "r²SCAN+U (U = 1 eV on uranium)", "before_relaxation": {"source": "a calculated one from the Alexandria database", "space_group": "R-3m", "cell": {"a": 7.349, "c": 18.903}, "sites": [["Cs", "6c", 0, 0, 0.3798], ["U", "3a", 0, 0, 0], ["Re", "9d", 0.5, 0, 0.5], ["O", "18h", 0.123, 0.877, 0.1789], ["O", "18h", 0.1355, 0.8645, 0.936]]}}, "notes_on_the_results": {"notes": ["Through its 6 O, U shares corners with 6 Re. Through its 6 O, Re shares corners with 2 U and 4 Re (Re–O–Re 147°). That count leaves out Cs.", "The formation energy is relative to bcc Cs, uranium's fitted energy, hcp Re and O₂'s fitted energy.", "Occupations of the f shells' natural orbitals, out of 1 for each spin, with U = 1 eV on uranium: U, majority 0.32 × 2, 0.24, 0.21, 0.11 × 2, 0.00 and minority 0.31 × 2, 0.21, 0.20, 0.11 × 2, 0.00.", "The crystal comes out as a metal with its U, which suits insulators: a U favours moments, and an order of charges or orbitals that would open a gap can be missed."]}, "run_times": {"relaxation_and_ground_state": ["The learned potential PET-OMat, first guess at the structure, which DFT may not use (18 atoms): 8 s on 4 vCPUs (Intel Xeon).", "r²SCAN+U single point, 3 runs (18 atoms): from 29 s (4×4×4 k-mesh, light settings) to 58 s (50 k-points, spin-polarised) on 4 vCPUs (Intel Xeon), summing to 2.2 min.", "r²SCAN+U single point, 9 runs (spin-polarised): from 11 s (18 atoms, 4×4×4 k-mesh, light settings) to 7.1 min (36 atoms, 200 k-points) on 16 vCPUs, summing to 17 min.", "r²SCAN+U relaxation, 4 runs (spin-polarised): from 69 s (18 atoms, 5×5×5 k-mesh, 5 steps) to 8.8 min (36 atoms, 72 k-points, 7 steps) on 16 vCPUs (Intel Xeon), summing to 18 min.", "r²SCAN+U single point with band energies (18 atoms, 400 k-points, bands at 101 k-points, spin-polarised): 99 s on 16 vCPUs (Intel Xeon).", "r²SCAN+U single point with density of states (18 atoms, 4×4×4 k-mesh, 8×8×8 k-mesh for the density of states, spin-polarised): 48 s on 16 vCPUs (Intel Xeon).", "r²SCAN+U+SOC single point with density of states (18 atoms, 4×4×4 k-mesh, 8×8×8 k-mesh for the density of states): 5.7 min on 16 vCPUs (Intel Xeon).", "Together these used 12 vCPU-hours."]}}